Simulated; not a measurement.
{"material": "amorphous Hf₀.₈B₀.₂O₁.₁₆N₀.₅ on GaN", "family": "amorphous insulators on GaN and silicon carbide", "design": {"channel": "GaN", "host": "Hf", "guest": "B", "share": 0.2, "nitrogen": 0.3}, "what": "one cell of amorphous Hf₀.₈B₀.₂O₁.₁₆N₀.₅", "formula": "Hf32B8N20O46", "method": "Quenched from the melt with the learned potential PET-MAD, which also gave the vibrations, and relaxed with its cell in r²SCAN (our DFT code). The gap with vibrations is from one snapshot, so its difference from the gap at rest is noisy. A gap is at Γ. It passes over one filled level for every 20 anions, and up to as many empty ones that are spread over fewer than ten atoms. The optical permittivity is from r²SCAN in VASP.", "check_against_measurements": {"summary": "Barriers for holes were compared with 18 photoemission values from three groups, mostly of simple oxides on GaN. A change of insulator within one group's values was 0.63 eV off, against 1.03 eV for predicting no change, but among the metal oxides alone it was hardly better than predicting no change. Barriers for electrons failed the same check (1.6 eV off, no better than no change), and oxynitrides, the interface's own dipole and the other properties are unchecked.", "properties": {"barrier for holes": {"bar": "missed, with an error in a change of 0.63 eV, where 0.5 was allowed and predicting no change gives 1.03", "least_change_taken_as_resolved": "0.65 eV"}}, "failed": {"barrier for electrons": "an error in a change of 1.63 eV, against a bar of 0.50 and 1.60 for predicting no change"}}, "known_limit": "Against 12 measured cases on GaN and SiC, ten of this method's conduction edges were within about 0.8 eV, as often high as low. MgO's was about 3 eV too low, and that of an oxide of Al and Ti 1.5 eV too high. So a change in the barrier for electrons between insulators was no better than predicting none.", "caveats": ["By our own rule, a cell is partly crystallised if its cations' strongest Bragg peak is over half a perfect crystal's. Glassy ones have 0.15 to 0.4 of it, and some lie between.", "The hybrid's gaps of these glasses can miss those of real films by about 2 eV either way. Silica's is 9.9 eV against a measured 8.9 (Afanas'ev and Stesmans, 2000), and MgO's barriers on GaN are 2.3 eV for holes and 0.1 for electrons, against a measured 1.2 and 2.8 (Supardan and colleagues, 2019)."], "quench_ps": 14.4, "partly_crystallised": false, "density_g_cm3": 8.608, "optical_permittivity_zz": 4.727, "gap_ev": {"r2scan": 3.551, "hse06": 4.432, "dielectric_dependent_pbe0": 4.864, "dielectric_dependent_pbe0_with_vibrations": 4.649}, "cations": {"B": {"anions_around": 3.0, "median_bond_angstrom": 1.444}, "Hf": {"anions_around": 6.375, "median_bond_angstrom": 2.146}}, "largest_force_left_ev_angstrom": 0.043, "structure_from_learned_potential": {"lattice_angstrom": [[10.994, 0.0, 0.0], [0.0, 10.994, 0.0], [0.0, 0.0, 10.994]], "sites_fractional": [["O", 0.2258, 0.3647, 0.1785], ["B", 0.7596, 0.9388, 0.9329], ["Hf", 0.7307, 0.1135, 0.7817], ["Hf", 0.5123, 0.6233, 0.8065], ["Hf", 0.8219, 0.6676, 0.0157], ["Hf", 0.5934, 0.4236, 0.654], ["O", 0.3084, 0.2266, 0.7088], ["O", 0.3657, 0.6475, 0.9153], ["O", 0.4141, 0.4689, 0.7336], ["N", 0.1215, 0.0459, 0.0077], ["O", 0.9435, 0.5777, 0.1274], ["O", 0.6845, 0.5552, 0.0864], ["Hf", 0.2773, 0.5026, 0.301], ["Hf", 0.5636, 0.3087, 0.3741], ["N", 0.389, 0.6607, 0.3285], ["Hf", 0.049, 0.8992, 0.9107], ["B", 0.377, 0.0941, 0.3177], ["Hf", 0.7725, 0.7328, 0.3917], ["B", 0.5619, 0.0942, 0.2042], ["Hf", 0.055, 0.4298, 0.1127], ["O", 0.1818, 0.7838, 0.8314], ["O", 0.6273, 0.7783, 0.2692], ["O", 0.975, 0.3607, 0.2797], ["N", 0.7344, 0.8426, 0.0216], ["N", 0.1026, 0.1192, 0.5516], ["Hf", 0.4139, 0.3288, 0.1171], ["Hf", 0.0944, 0.6277, 0.8063], ["N", 0.0893, 0.4155, 0.7323], ["O", 0.3684, 0.98, 0.9097], ["Hf", 0.0744, 0.9949, 0.1713], ["N", 0.4575, 0.4283, 0.2882], ["O", 0.6853, 0.1142, 0.2127], ["Hf", 0.283, 0.3978, 0.6396], ["O", 0.1062, 0.1315, 0.2997], ["O", 0.989, 0.6676, 0.6569], ["Hf", 0.0346, 0.704, 0.2508], ["N", 0.6263, 0.4708, 0.8396], ["Hf", 0.0538, 0.2584, 0.427], ["Hf", 0.7598, 0.0769, 0.4967], ["N", 0.4669, 0.1704, 0.2502], ["O", 0.7717, 0.9319, 0.387], ["O", 0.2209, 0.583, 0.6232], ["N", 0.4401, 0.9799, 0.6431], ["Hf", 0.8475, 0.2177, 0.2123], ["Hf", 0.0527, 0.5533, 0.5263], ["O", 0.3442, 0.1288, 0.4365], ["N", 0.4612, 0.7461, 0.094], ["O", 0.5954, 0.1434, 0.4696], ["N", 0.6606, 0.0291, 0.9291], ["Hf", 0.4529, 0.1612, 0.608], ["O", 0.8805, 0.1768, 0.3927], ["O", 0.3983, 0.7297, 0.6764], ["O", 0.0827, 0.8765, 0.329], ["N", 0.9499, 0.3909, 0.5216], ["O", 0.722, 0.34, 0.2721], ["O", 0.3556, 0.2234, 0.9901], ["O", 0.5276, 0.8218, 0.8178], ["Hf", 0.7216, 0.3857, 0.9819], ["O", 0.4122, 0.5298, 0.0895], ["Hf", 0.8498, 0.7749, 0.7417], ["Hf", 0.188, 0.9964, 0.4189], ["O", 0.7555, 0.7643, 0.5721], ["O", 0.1658, 0.6414, 0.4052], ["O", 0.7865, 0.4796, 0.6925], ["Hf", 0.5513, 0.5906, 0.2174], ["N", 0.9253, 0.6167, 0.3976], ["O", 0.1118, 0.4913, 0.9386], ["O", 0.8583, 0.7771, 0.2251], ["O", 0.1134, 0.2808, 0.9136], ["O", 0.5449, 0.9742, 0.164], ["O", 0.6962, 0.9783, 0.6449], ["B", 0.1255, 0.066, 0.6573], ["Hf", 0.4429, 0.8331, 0.272], ["Hf", 0.321, 0.7024, 0.506], ["Hf", 0.906, 0.342, 0.6989], ["O", 0.8425, 0.5109, 0.9012], ["N", 0.7197, 0.6756, 0.8191], ["O", 0.1946, 0.4002, 0.4551], ["O", 0.8471, 0.1739, 0.637], ["N", 0.3203, 0.9813, 0.2789], ["N", 0.9612, 0.7223, 0.889], ["O", 0.6882, 0.3783, 0.499], ["O", 0.5831, 0.3113, 0.0623], ["N", 0.2646, 0.8775, 0.5421], ["Hf", 0.3234, 0.8808, 0.7616], ["B", 0.404, 0.6446, 0.0324], ["B", 0.7482, 0.5389, 0.8089], ["Hf", 0.526, 0.9059, 0.9796], ["N", 0.4803, 0.845, 0.4681], ["O", 0.4497, 0.3437, 0.537], ["O", 0.0581, 0.8268, 0.0941], ["O", 0.8893, 0.325, 0.0711], ["N", 0.1548, 0.0092, 0.7603], ["O", 0.8962, 0.0385, 0.1633], ["Hf", 0.5825, 0.8188, 0.6281], ["B", 0.3949, 0.9151, 0.5384], ["N", 0.8631, 0.9478, 0.8447], ["O", 0.6847, 0.5738, 0.3554], ["B", 0.1086, 0.3898, 0.8602], ["Hf", 0.8235, 0.4486, 0.3883], ["Hf", 0.2339, 0.1377, 0.8982], ["Hf", 0.7446, 0.9232, 0.1928], ["O", 0.5743, 0.6074, 0.6256], ["O", 0.8016, 0.2701, 0.8475], ["O", 0.1553, 0.5781, 0.1845], ["O", 0.5911, 0.2234, 0.7094]]}, "structure_after_r2scan": {"lattice_angstrom": [[10.692, 0.091, -0.024], [0.091, 10.922, 0.14], [-0.024, 0.14, 11.259]], "sites_fractional": [["O", 0.2189, 0.3632, 0.1913], ["B", 0.7607, 0.94, 0.939], ["Hf", 0.7383, 0.1084, 0.7866], ["Hf", 0.5058, 0.617, 0.8065], ["Hf", 0.8185, 0.6646, 0.0115], ["Hf", 0.5981, 0.4192, 0.6546], ["O", 0.3057, 0.2213, 0.7056], ["O", 0.3623, 0.6336, 0.9198], ["O", 0.417, 0.4616, 0.737], ["N", 0.1268, 0.0516, 0.0045], ["O", 0.9378, 0.5851, 0.1312], ["O", 0.6775, 0.5532, 0.0795], ["Hf", 0.2765, 0.5044, 0.3052], ["Hf", 0.5659, 0.3062, 0.3744], ["N", 0.3907, 0.6622, 0.3266], ["Hf", 0.0526, 0.9008, 0.9187], ["B", 0.369, 0.0972, 0.3119], ["Hf", 0.7678, 0.7338, 0.3932], ["B", 0.5594, 0.098, 0.1983], ["Hf", 0.0509, 0.4362, 0.1202], ["O", 0.19, 0.7851, 0.8408], ["O", 0.6262, 0.7811, 0.2623], ["O", 0.9733, 0.3648, 0.2851], ["N", 0.7357, 0.8417, 0.0257], ["N", 0.0987, 0.1175, 0.5509], ["Hf", 0.4041, 0.3318, 0.1169], ["Hf", 0.099, 0.6294, 0.8189], ["N", 0.0948, 0.4441, 0.7275], ["O", 0.3694, 0.9961, 0.8971], ["Hf", 0.0981, 0.9981, 0.1703], ["N", 0.4584, 0.4272, 0.2869], ["O", 0.6859, 0.1175, 0.2082], ["Hf", 0.2872, 0.398, 0.6379], ["O", 0.0947, 0.1347, 0.3011], ["O", 0.002, 0.6829, 0.665], ["Hf", 0.0362, 0.7089, 0.2602], ["N", 0.6299, 0.4692, 0.836], ["Hf", 0.062, 0.2641, 0.4284], ["Hf", 0.766, 0.07, 0.5029], ["N", 0.4621, 0.1726, 0.2473], ["O", 0.7678, 0.935, 0.387], ["O", 0.2382, 0.5792, 0.6086], ["N", 0.4521, 0.9744, 0.6372], ["Hf", 0.8548, 0.2136, 0.2209], ["Hf", 0.0525, 0.5572, 0.5386], ["O", 0.3409, 0.1266, 0.4301], ["N", 0.4497, 0.749, 0.0924], ["O", 0.5978, 0.1386, 0.4724], ["N", 0.6577, 0.0306, 0.9321], ["Hf", 0.4528, 0.1573, 0.6043], ["O", 0.8741, 0.181, 0.4008], ["O", 0.3977, 0.7292, 0.6781], ["O", 0.0819, 0.8762, 0.3327], ["N", 0.955, 0.3882, 0.5276], ["O", 0.7216, 0.3406, 0.2749], ["O", 0.3182, 0.2632, 0.9804], ["O", 0.5174, 0.8189, 0.824], ["Hf", 0.7207, 0.3808, 0.9792], ["O", 0.4001, 0.5319, 0.1009], ["Hf", 0.8518, 0.7863, 0.7385], ["Hf", 0.1815, 0.996, 0.4222], ["O", 0.7625, 0.7554, 0.5693], ["O", 0.1666, 0.642, 0.4081], ["O", 0.7953, 0.4727, 0.6963], ["Hf", 0.5518, 0.5883, 0.2175], ["N", 0.9254, 0.6161, 0.4041], ["O", 0.1085, 0.4656, 0.9415], ["O", 0.8614, 0.7831, 0.2368], ["O", 0.074, 0.2659, 0.8501], ["O", 0.54, 0.9796, 0.1575], ["O", 0.7195, 0.9576, 0.656], ["B", 0.1193, 0.0636, 0.6571], ["Hf", 0.4418, 0.8346, 0.2677], ["Hf", 0.3293, 0.702, 0.5029], ["Hf", 0.9193, 0.3297, 0.7049], ["O", 0.8443, 0.5115, 0.9016], ["N", 0.7189, 0.6785, 0.8048], ["O", 0.1996, 0.3971, 0.4566], ["O", 0.8522, 0.168, 0.6427], ["N", 0.307, 0.9873, 0.2715], ["N", 0.9624, 0.7243, 0.8923], ["O", 0.6879, 0.3771, 0.4995], ["O", 0.5746, 0.3086, 0.0551], ["N", 0.2696, 0.8792, 0.5406], ["Hf", 0.3243, 0.8852, 0.7556], ["B", 0.3961, 0.644, 0.0361], ["B", 0.7517, 0.5367, 0.8056], ["Hf", 0.5216, 0.9075, 0.9771], ["N", 0.4884, 0.8398, 0.4667], ["O", 0.4491, 0.3433, 0.5378], ["O", 0.0668, 0.8321, 0.0993], ["O", 0.8918, 0.3239, 0.0779], ["N", 0.1482, 0.0067, 0.7598], ["O", 0.9055, 0.0383, 0.1673], ["Hf", 0.5877, 0.8072, 0.6316], ["B", 0.4032, 0.9133, 0.5354], ["N", 0.8667, 0.952, 0.8549], ["O", 0.6833, 0.5739, 0.3533], ["B", 0.0989, 0.388, 0.8449], ["Hf", 0.8262, 0.4462, 0.3928], ["Hf", 0.2316, 0.1443, 0.8866], ["Hf", 0.7496, 0.9267, 0.1911], ["O", 0.5714, 0.6025, 0.6216], ["O", 0.8015, 0.266, 0.8496], ["O", 0.1545, 0.5823, 0.1873], ["O", 0.5914, 0.2146, 0.706]]}, "run_times": ["r²SCAN and HSE06 on the channel's crystal in our DFT code (4 atoms): 11 s on 16 vCPUs (Intel Xeon).", "melt, quench and vibrations of the glass with PET-MAD, 6 runs (106 atoms): 1,782 to 2,114 s each on 4 vCPUs (AMD EPYC).", "r²SCAN relaxation of the glass in our DFT code, 6 runs (106 atoms): 197 to 1,132 s each on 16 vCPUs (AMD EPYC, Intel Xeon).", "levels of the glass in our DFT code, once with HSE06 and twice with dielectric-dependent PBE0, 6 runs (106 atoms): 502 to 942 s each on 16 vCPUs (AMD EPYC, Intel Xeon).", "melt and quench of the insulator on the channel with PET-MAD, 10 runs (295 atoms): 1,401 to 2,539 s each on 16 vCPUs (AMD EPYC).", "r²SCAN relaxation of the stack in our DFT code, 10 runs (385 atoms): 489 to 1,904 s each on 16 vCPUs (AMD EPYC, Intel Xeon)."]}